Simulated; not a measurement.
{"formula": "Cs3BaNi2F9", "space_group": "P-3m1", "property": "effective masses", "method": {"name": "r²SCAN+U without spin–orbit coupling or phonons, as the bare bands' conductivity masses, averaged over each edge's carriers at 300 K", "program": "The DFT code and BoltzTraP2 26.3.1"}, "notes": ["A carrier's mass is the harmonic mean over directions.", "The distance to the next band is the least at one k-point, among the states within 0.1 eV of the edge.", "The moments are held in their order, which a real crystal may have lost at 300 K. Another order, even of nearly the same energy, can halve or double a heavy mass.", "Values are capped at 50 mₑ. A heavier mass is only rough, and the interpolation's noise can make it far too light.", "These masses can depend strongly on the U, and with the same U two codes differed by a quarter in one of our tests. Real carriers in such a crystal may hop as small polarons, which are left out.", "The remaining notes are on the crystal's structure and ground state.", "In our tests on five chlorides and bromides, the gap in r²SCAN with a U was up to 1.5 eV too narrow. We have tested no fluoride, whose gap may be several eV too narrow.", "r²SCAN+U can choose the wrong magnetic order, or give one to a crystal that really has none."], "caution": "Some of these results are doubtful; see the notes after them.", "values": {"electron_mass_mₑ": 16, "electron_masses_by_direction_mₑ": {"in the ab plane": 14, "along c": 25}, "electron_density_of_states_mass_mₑ": 12, "effective_density_of_conduction_states_at_300_K_per_cm3": 1e+21, "conduction_bottom_at": "K", "distance_to_the_next_conduction_band_of_its_spin_eV": 0.04, "hole_mass_mₑ": 46, "hole_masses_by_direction_mₑ": {"in the ab plane": 34, "along c": "over 50"}, "hole_density_of_states_mass_mₑ": 32, "effective_density_of_valence_states_at_300_K_per_cm3": 4.5e+21, "valence_top_at": "A", "distance_to_the_next_valence_band_of_its_spin_eV": 0.0}, "structure": {"cell": {"a": 6.223, "c": 7.822}, "sites": [["Cs", "1a", 0, 0, 0], ["Cs", "2d", "1/3", "2/3", 0.3129], ["Ba", "1b", 0, 0, 0.5], ["Ni", "2d", "1/3", "2/3", 0.8535], ["F", "3e", 0.5, 0, 0], ["F", "6i", 0.1847, 0.8153, 0.701]], "relaxed_in": "r²SCAN+U (U = 2.4 eV on Ni)", "starting_structure": "a calculated one from the Alexandria database"}, "ground_state": {"method": "r²SCAN+U", "program": "dft", "energy_above_hull_meV_per_atom": 48, "magnetic_order": "antiferromagnetic"}, "notes_on_the_results": {"notes": ["Holes, whose edge lies at A: 33.5 mₑ in the ab plane and 160 along c, with a harmonic mean of 45.6. Their density-of-states mass, with all bands and valleys, is 32.0 mₑ. Two bands of one spin meet at the edge, to within 5 meV."], "on_the_method": {"known_error": "We have no test on magnets or on bands as narrow as its electrons' and holes', whose masses depend strongly on the functional and the U, and whose real carriers often hop as small polarons."}}, "run_times": {"this_property": ["r²SCAN+U single point with band energies, 4 runs (15 atoms, 144 k-points, spin-polarised): from 9 s (bands at 38 k-points) to 2.3 min (bands at 320 k-points) on 16 vCPUs, summing to 4.7 min.", "r²SCAN+U single point with band energies (15 atoms, 144 k-points, bands at 1 k-point, spin-polarised): 55 s on 4 vCPUs (Intel Xeon).", "BoltzTraP2, band interpolation and Boltzmann transport (15 atoms, 14 bands, 76 irreducible k-points): 7 s on 4 vCPUs (Intel Xeon).", "Together these used 79 vCPU-minutes."]}}